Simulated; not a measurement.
{"formula": "MgSe", "space_group": "F-43m", "property": "point defect", "of": {"defect": "Cu on Mg's site"}, "method": {"name": "HSE06 supercell at one k-point, with the atoms held where r²SCAN+rVV10 left them after a search in PBEsol, and corrected for its size", "program": "VASP 6.6.1, with our DFT code for the band gap and the permittivities, and pydefect 0.10.1 for the correction", "known_error": "Twelve levels of V to Ni in five semiconductors, none an oxide or halide, lay 0.2 eV too near the valence band on average and up to 0.75."}, "notes": ["Charges from +3 to −3 were calculated, in a supercell of 54 atoms whose images lie 12.6 Å apart. There, at one mean-value k-point, away from Γ, VASP relaxed 23 defect structures with PBEsol, and then, with r²SCAN+rVV10, the best at each charge that the defect held. A relaxation stops, often at its first step in the second functional, once it is predicted to gain under 4 meV more in the first or 8 meV in the second, and that gain is counted. One that runs out of steps may have up to 50 meV left. The size correction (after Kumagai and Oba) uses a static permittivity of 6.6.", "VASP then ran HSE06 on four of the defect's structures and on the perfect cell, with the atoms held. Those are the states that were stable in r²SCAN or might become so, with any other spin that lay lowest in PBEsol but that neither of the two could hold, and the hybrid hasn't tested any other charge. The valence-band top is the perfect cell's highest level, moved by r²SCAN's step from its k-point to the true top, and the gap of 3.7 eV is HSE06's by our DFT code.", "Where Cu has a partly filled d or f shell, its levels are less sure, since its structures and spins come from semilocal functionals, and a hybrid too can misplace such a shell.", "Each charge's spin was chosen at a k-point that splits degenerate levels, and in PBEsol unless another came close there, so a higher one may be the true one. Only the nearest neighbours are listed, so longer bonds may be left out.", "The remaining notes are on the crystal's structure and ground state.", "The gap in r²SCAN+rVV10 is typically 20 to 30% too narrow, by our tests."], "caution": "Some of these results are doubtful; see the notes after them.", "structure": {"cell": {"a": 5.928}, "sites": [["Mg", "4a", 0, 0, 0], ["Se", "4c", 0.25, 0.25, 0.25]], "relaxed_in": "r²SCAN+rVV10", "starting_structure": "a calculated one from the Open Quantum Materials Database"}, "values": {"host_band_gap_eV": 3.67, "stable_charges": [1, 0, -1], "transition_levels": [{"charges": "+1/0", "above_valence_band_eV": 0.2, "below_conduction_band_eV": 3.47}, {"charges": "0/-1", "above_valence_band_eV": 1.52, "below_conduction_band_eV": 2.14}]}, "ground_state": {"method": "r²SCAN+rVV10", "program": "our DFT code", "energy_above_hull_meV_per_atom": 24, "magnetic_order": "none"}, "notes_on_the_results": {"notes": ["As the Fermi level rises through the gap, the defect's charge goes from +1 to 0, then −1. (+1/0) lies 0.20 eV above the valence-band top and 3.47 eV below the conduction-band bottom. (0/−1) lies 1.52 eV above the valence-band top and 2.14 eV below the conduction-band bottom.", "Counting from the valence-band top, the study from r²SCAN+rVV10's energies, in the same gap, has (+1/0) at 0.48 eV; (0/−1) at 1.64 eV.", "At a charge of −1, it has 4 Se at 2.46 to 2.48 Å, where Mg had 4 Se at 2.57 Å. At a charge of 0, with one unpaired electron and 61% of the atoms' spin on one Cu, it has 4 Se at 2.45 Å, where Mg had 4 Se at 2.57 Å. At a charge of +1, with two unpaired electrons and 68% of the atoms' spin on one Cu and two Se, it has 4 Se at 2.40 to 2.45 Å, where Mg had 4 Se at 2.57 Å.", "HSE06 often makes so wide a gap too narrow, by a few tenths of an eV or, in the widest, by over 2 eV, so levels may lie further from one edge or both than is given, and one just inside the true gap may be missed.", "The remaining notes are on the crystal's structure and ground state.", "The crystal lies 24 meV per atom above another structure of this formula, a measured one (COD 9008673) in space group Fm-3m."]}, "run_times": {"this_property": ["Our DFT code, r²SCAN single point, 2 runs (2 atoms): 3 s (9×9×9 k-mesh) and 4 s (6×6×6 k-mesh) on 4 vCPUs (AMD EPYC).", "Our DFT code, r²SCAN single point with band energies, 2 runs (2 atoms, 6×6×6 k-mesh): 3 s (bands at 45 k-points) and 5 s (bands at 2 k-points) on 4 vCPUs (AMD EPYC).", "Our DFT code, HSE06 single point with band energies (2 atoms, 5×5×5 k-mesh, bands at 2 k-points): 7 s on 16 vCPUs (AMD EPYC).", "Our DFT code, r²SCAN single point with band energies (2 atoms, 7×7×7 k-mesh, bands at 4 k-points): 3 s on 4 vCPUs (Intel Xeon 6975P-C).", "Our DFT code, r²SCAN DFPT Γ-point phonons, permittivity and Born charges with their ground state (2 atoms, 6×6×6 k-mesh, further k-points of its own for the field's response): 8 s on 4 vCPUs (Intel Xeon Platinum 8488C).", "pydefect, finite-size charge corrections, 29 runs: 2 to 3 s each on 4 vCPUs, summing to 65 s.", "Its runs, timed or not, include those on the perfect crystal, and the semilocal search for the defect's structures."]}}